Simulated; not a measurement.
{"formula": "CuMg14NiO16", "space_group": "P4/mmm", "property": "relaxed structure and formation energy", "method": {"name": "r²SCAN+U (U = 2.4 eV on Ni)", "program": "dft", "known_error": "On oxides and halides with a U in our tests, it missed measured formation enthalpies by 0.03 eV per atom and volumes by 1% on average. Its competing phases and elements may have used any of our builds. Put on one zero, their energies agreed within 0.13 meV per atom in nine of ten, but about one magnetic run in fifty ended in another state."}, "notes": ["A learned potential took the relaxation's first steps, and DFT finished it. No distortion of lower symmetry was looked for, except any that an order of spins or orbitals brings, so the crystal may be unstable against one.", "The hull is built from a list of measured and predicted phases of these elements, in the same method. Most of those were relaxed by a learned potential and then loosely by DFT, which in a few left the potential's cell as it was.", "The energies of the metals with a U, and of O₂, F₂ and Cl₂, each have a shift that is fitted to measured formation enthalpies.", "A label such as Mg1 counts that element's sites, in the structure's order.", "The formation energy is relative to fcc Cu, hcp Mg, Ni's fitted energy and O₂'s fitted energy.", "The relaxed crystal is itself among the listed phases, one from the Materials Project.", "r²SCAN binds monovalent Cu in oxides too weakly against divalent Cu and the metal, by about 0.1 eV for each Cu atom in our test against measurement. So it makes Cu₂O unstable against CuO and Cu, though the real one is stable.", "r²SCAN+U can choose the wrong magnetic order, or give one to a crystal that really has none."], "caution": "Some of these results are doubtful; see the notes after them.", "values": {"formation_energy_eV_per_atom": -2.782, "energy_above_hull_meV_per_atom": 17, "band_gap_eV": 0.5, "density_g_per_cm3": 4.01, "volume_Å3_per_atom": 9.29, "magnetic_order": "antiferromagnetic", "kind_of_order_is_decided_in_this_method": true, "net_moment_μB_per_formula_unit": 0.0, "dimensions_of_bonding": 3, "is_polar": false, "nearest_neighbours_Å": {"Mg–O": 2.08, "Cu–O": 2.1, "Ni–O": 2.1}, "neighbours": {"Cu": "6 O (2 at 2.10 and 4 at 2.13 Å) [CuO₆ octahedron]", "Mg1, Mg2, Mg3 and Mg4": "6 O at 2.08 to 2.11 Å [MgO₆ octahedron]", "Ni": "6 O (2 at 2.10 and 4 at 2.11 Å) [NiO₆ octahedron]", "O1": "2 Cu at 2.10 Å and 4 Mg at 2.10 Å", "O2": "4 Mg at 2.10 Å and 2 Ni at 2.10 Å", "O3 and O4": "6 Mg at 2.10 to 2.11 Å", "O5": "5 Mg (1 at 2.08 and 4 at 2.10 Å) and 1 Cu at 2.13 Å", "O6": "5 Mg at 2.10 Å and 1 Ni at 2.11 Å"}, "shortest_distances_of_other_pairs_Å": {"Mg–Mg": 2.96, "Mg–Ni": 2.97, "Cu–Mg": 2.97}, "lowest_mixture_of_other_formulas": [{"formula": "MgO", "space_group": "Fm-3m", "share_of_atoms": 0.688, "formation_energy_eV_per_atom": -3.047, "structure_is_from": "the Materials Project"}, {"formula": "Mg3NiO4", "space_group": "Pm-3m", "share_of_atoms": 0.25, "formation_energy_eV_per_atom": -2.607, "structure_is_from": "the Materials Project"}, {"formula": "CuO", "space_group": "C2/c", "share_of_atoms": 0.062, "formation_energy_eV_per_atom": -0.845, "structure_is_from": "the Materials Project"}], "energy_above_that_mixture_meV_per_atom": 17}, "structure": {"cell": {"a": 8.416, "c": 4.196}, "sites": [["Cu", "1a", 0, 0, 0], ["Mg", "2f", 0, 0.5, 0], ["Mg", "4j", 0.25, 0.25, 0], ["Mg", "4m", 0.2496, 0, 0.5], ["Mg", "4o", 0.251, 0.5, 0.5], ["Ni", "1c", 0.5, 0.5, 0], ["O", "1b", 0, 0, 0.5], ["O", "1d", 0.5, 0.5, 0.5], ["O", "2e", 0, 0.5, 0.5], ["O", "4k", 0.2498, 0.2498, 0.5], ["O", "4l", 0.2527, 0, 0], ["O", "4n", 0.2491, 0.5, 0]], "relaxed_in": "r²SCAN+U (U = 2.4 eV on Ni)", "before_relaxation": {"source": "a calculated one from the Materials Project", "space_group": "P4/mmm", "cell": {"a": 8.521, "c": 4.244}, "sites": [["Cu", "1a", 0, 0, 0], ["Mg", "2f", 0, 0.5, 0], ["Mg", "4j", 0.2499, 0.2499, 0], ["Mg", "4m", 0.2498, 0, 0.5], ["Mg", "4o", 0.2513, 0.5, 0.5], ["Ni", "1c", 0.5, 0.5, 0], ["O", "1b", 0, 0, 0.5], ["O", "1d", 0.5, 0.5, 0.5], ["O", "2e", 0, 0.5, 0.5], ["O", "4k", 0.2496, 0.2496, 0.5], ["O", "4l", 0.254, 0, 0], ["O", "4n", 0.2496, 0.5, 0]]}}, "notes_on_the_results": {"notes": ["Through its 6 O, Cu shares edges with 12 Mg, and corners with 2 Cu (Cu–O–Cu 180°) and 4 Mg. Through its 6 O, each Mg shares edges with 0 to 2 Cu, 10 to 12 Mg and 0 to 2 Ni, and corners with 0 to 2 Cu, 2 to 6 Mg (Mg–O–Mg 179 to 180°) and 0 to 2 Ni. Through its 6 O, Ni shares edges with 12 Mg, and corners with 4 Mg and 2 Ni (Ni–O–Ni 180°).", "Another structure of this formula, one from the Materials Project in space group Pmmm, lies 1 meV per atom below the crystal, which counts as a tie, and has nearly the same volume.", "A distortion to a lower symmetry strains the crystal by up to 0.8% and shifts atoms by up to 0.07 Å, which is averaged out in the structure that is given. Before that averaging, Cu has 6 O (2 at 2.04, 2 at 2.10 and 2 at 2.21 Å); Ni has 6 O (2 at 2.07, 2 at 2.10 and 2 at 2.15 Å).", "Occupations of the d shells' natural orbitals, out of 1 for each spin, with U = 2.4 eV on Ni: Ni, majority 1.00 × 4, 0.99 and minority 1.00 × 3, 0.17, 0.15.", "Whether the band gap is direct is left open, since the calculated cell, of 64 atoms, is nearly 32 copies of a smaller one, whose bands it folds together.", "The crystal has moments on Cu, which has no U, and in our tests on such compounds the gap in r²SCAN+U was typically a third of HSE06's."]}, "run_times": {"relaxation_and_ground_state": ["The learned potential PET-OMat, first guess at the structure, which DFT may not use (32 atoms): 6 s on 4 vCPUs (AMD EPYC).", "r²SCAN+U single point, 3 runs (32 atoms): from 9 s (90 k-points, light settings) to 15 s (32 k-points, spin-polarised) on 4 vCPUs (AMD EPYC), summing to 39 s.", "r²SCAN+U single point, 24 runs (spin-polarised): from 9 s (32 atoms, 90 k-points, light settings) to 56 s (128 atoms, 24 k-points, light settings) on 16 vCPUs (AMD EPYC), summing to 8.6 min.", "r²SCAN+U search for the lowest filling of the orbitals (32 atoms, 8 k-points, spin-polarised, light settings): 27 s on 4 vCPUs (AMD EPYC).", "r²SCAN+U relaxation, 6 runs (spin-polarised): from 31 s (32 atoms, 160 k-points, 5 steps) to 71 s (32 atoms, 720 k-points, 2 steps) on 16 vCPUs (AMD EPYC), summing to 5.0 min.", "r²SCAN+U single point with band energies, 2 runs (64 atoms, 96 k-points, spin-polarised): 73 s (bands at 32 k-points) and 1.7 min (bands at 73 k-points) on 16 vCPUs (AMD EPYC).", "Together these used 4.5 vCPU-hours."]}}